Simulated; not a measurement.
{"property": "XPS core-level shifts at a defect", "host": "bixbyite Y₂O₃", "formula": "Y2O3", "space_group": "Ia-3", "defect": "Al on a site of Y next to Hf on a site of Y", "symbol": "Al_Y–Hf_Y(+1)", "charge": 1, "series": ["Core-level shifts of Al in bixbyite Y₂O₃", "Core-level shifts of Hf in bixbyite Y₂O₃", "Core-level shifts of the host's atoms around a guest on a site of Y next to Hf on a site of Y in bixbyite Y₂O₃"], "method": "Every value is calculated by DFT, and not measured, in the plane-wave PAW program VASP 6.6.1. The cell has 160 sites, on a lattice from r²SCAN in our DFT code, with one mean-value k-point, a cutoff of 410 eV and the PAW files Al_GW, Hf_sv_GW, O and Y_sv. The start is the lowest state of this charge in an earlier search of many sites, shapes and spins, in r²SCAN and HSE06. Its relaxation is in the meta-GGA r²SCAN, as a closed shell. That state's bonds, charges and core levels are used to choose at most three atoms, within 5.5 Å of the defect. On that structure, r²SCAN, the screened hybrid HSE06 and the GGA PBEsol give each one's binding energy as the difference of two total energies (ΔSCF), without and with a whole core hole. Its electron leaves the cell, the valence electrons relax, and the atoms and the other core electrons are held. The hole has no spin, and there is no spin–orbit coupling. Such an energy holds a constant of the PAW file, so only its shift is given, from a reference in the same supercell. Our own code aligns each cell with the perfect one by its far atoms' core levels, and takes out the potential of a charged defect's images, as Kumagai and Oba's point charges (Phys. Rev. B 89, 195205) in the crystal's calculated static permittivity. Bader charges are from critic2, with the smooth valence density summed in the whole density's basins, so they can differ from all-electron ones. The warm-ups start from neutral atoms' density, which in a charged cell draws a harmless warning from VASP's mixer (BRMIX).", "definitions": "A positive shift is to a higher binding energy. It's that between two peaks of one sample, with one Fermi level, in the limit of few defects. A defect that moves the Fermi level also moves all the peaks together, which isn't counted. A charged defect's own potential is counted, with no screening by free carriers or by a nearby defect of the other sign. The initial-state part is from the Kohn–Sham core level in the ground state, and the screening part is the rest, which is negative where the electrons screen the hole better than at the reference. The final state is the one that an SCF with a closed shell reached, and there are no satellites, widths or intensities. Few atoms lie beside a dilute defect, so a shift doesn't show that its peak could be seen. A small v is a vacancy.", "lab_check": "This method missed its lab check, whose mark was a mean miss of 25%. On 36 shifts of a host's atom with one or two known bonds changed, r²SCAN's mean miss was 0.63 eV, or 56% of the measured shifts' mean size (59% in HSE06 and 52% in PBEsol). Of the 34 that were measured at 0.3 eV or more, it gave 33 the right sign and 1 almost no shift, but it gave the smaller shift of Si–H in silicon the wrong sign. All are lines of O, C, Si, Ge or As, so no metal's line was checked, and none was measured at a lone defect in a bulk crystal. They are of the same bond at a surface, at an interface or in a film, where its strain, screening and charge differ. Our shift was too large in 13 of the 14 where our defect was charged (mostly O–H), and too small in 15 of the 22 where it was neutral. On 6 shifts between two forms of a guest, mostly in heavily doped or implanted samples, r²SCAN's mean miss was 2.55 eV (89%), with every sign right. Most of that miss is from two shifts in SiO₂ between forms of opposite charge, which it made about 2.5 times too large.", "known_error": "In our tests in r²SCAN, a cell about twice as large moved 35 shifts at 16 charged defects by a mean 0.02 eV (1.5% of their mean size) and at most 0.08, and 12 shifts at 6 neutral ones by a mean 0.04 eV (6%) and at most 0.15, at a deep defect in silicon. A cutoff of 600 eV with harder PAW files for the light elements moved 20 shifts by a mean 0.01 eV (0.7%). Like atoms' core levels in the perfect cells differ by up to 0.04 eV, and mostly by under 0.01, so a shift of under 0.1 eV means little. Searching 61 defects again, with three times the random moves, found a lower state at 7 of their 183 stable charges (4%).", "notes": ["In our tests on a few gas molecules, the frozen core of this PAW file for Al put two Al 2p shifts a mean 0.15 eV (12%) off all-electron ΔSCF's in PySCF.", "In our tests on a few gas molecules, this PAW file for Hf, with its frozen core, made Hf 4f shifts from the HfO₂ molecule's line about 0.3 eV (19%) larger than all-electron ΔSCF's in PySCF."], "lines": [{"line": "Al 2p", "atom": "Al1", "which": "the defect's own Al", "neighbours_in_r²SCAN": "4 O at 1.81 to 1.91 Å", "Bader_charge_in_r²SCAN_e": 2.47, "against": "the line of Al_Y(0) in the same crystal", "shift_eV": {"r²SCAN": 0.4, "HSE06": 0.43, "PBEsol": 0.39}, "agreement_between_methods": "The three methods agree on the sign. They span 0.04 eV, or 10% of their mean size.", "parts_in_r²SCAN_eV": {"initial_state": 0.39, "screening": 0.01}, "alignment_and_images_included_in_r²SCAN_eV": 0.24, "reference_sites_in_r²SCAN": [{"neighbours": "4 O at 1.85 to 1.89 Å", "Bader_charge_e": 2.48}]}, {"line": "Hf 4f", "atom": "Hf2", "which": "the defect's own Hf", "neighbours_in_r²SCAN": "6 O at 2.02 to 2.19 Å", "Bader_charge_in_r²SCAN_e": 2.61, "against": "the line of Hf_Y(+1) in the same crystal", "shift_eV": {"r²SCAN": -0.48, "HSE06": -0.5, "PBEsol": -0.46}, "agreement_between_methods": "The three methods agree on the sign. They span 0.04 eV, or 8% of their mean size.", "parts_in_r²SCAN_eV": {"initial_state": -0.51, "screening": 0.03}, "alignment_and_images_included_in_r²SCAN_eV": -0.04, "reference_sites_in_r²SCAN": [{"neighbours": "6 O at 2.09 to 2.19 Å", "Bader_charge_e": 2.6}]}, {"line": "O 1s", "atom": "O8", "which": "the O whose bonds the defect changes most, or one of several such, which is on or near a site of its own, 2.0 Å from the nearest part of the defect", "neighbours_in_r²SCAN": "1 Hf at 2.05 Å and 2 Y at 2.21 to 2.26 Å", "Bader_charge_in_r²SCAN_e": -1.4, "against": "the line of O in the perfect crystal", "shift_eV": {"r²SCAN": 0.07, "HSE06": 0.06, "PBEsol": 0.06}, "agreement_between_methods": "The three methods agree that it's within 0.1 eV of zero. They span 0.01 eV.", "parts_in_r²SCAN_eV": {"initial_state": 0.11, "screening": -0.04}, "alignment_and_images_included_in_r²SCAN_eV": 0.23, "reference_sites_in_r²SCAN": [{"neighbours": "4 Y at 2.25 to 2.33 Å", "Bader_charge_e": -1.47}]}], "structure_in_r²SCAN": {"shape": "One Al lies 0.52 Å from a 6-fold site of Y, with 4 O at 1.81 to 1.91 Å. One Hf lies on a 6-fold site of Y, with 6 O at 2.02 to 2.19 Å. Those two atoms are 4.04 Å apart. The site of Y that holds Al is of kind 2 of 2, which has 6 O at 2.25 to 2.33 Å in the perfect crystal. The site of Y that holds Hf is of kind 1 of 2, which has 6 O at 2.28 Å in the perfect crystal.", "largest_force_eV_per_Å": 0.02, "triplet_above_the_closed_shell_at_this_structure_and_k_point_eV": 4.81, "nearest_and_most_shifted_atoms": {"columns": "atom, x, y and z (Å from the defect's middle), Bader charge (e), and initial-state shift (eV; Al 2p, Hf 4f, O 1s and Y 3d) from its own site in the perfect crystal, or for one of the defect's own atoms from its reference", "rows": ["Al1 1.295 -0.036 -1.553 +2.47 +0.39", "Hf2 -1.294 0.036 1.553 +2.61 -0.51", "O3 2.635 0.928 -2.296 -1.55 +0.44", "O4 0.438 -1.295 -2.548 -1.57 +0.49", "O5 2.312 -0.854 -0.235 -1.57 +0.47", "O6 0.034 1.284 -2.113 -1.55 +0.52", "O7 -0.011 1.448 0.905 -1.39 +0.00", "O8 -0.554 -1.432 0.337 -1.40 +0.11", "O9 -2.622 0.932 0.155 -1.44 +0.46", "O10 0.022 -0.890 2.972 -1.44 +0.41", "O11 -2.271 1.441 2.903 -1.44 +0.31", "O12 -2.727 -1.299 2.529 -1.45 +0.31", "Y13 1.409 2.312 -3.754 +2.20 +0.35", "Y14 -1.243 0.010 -3.718 +2.22 +0.60", "Y15 -1.212 2.582 -0.678 +2.21 +0.43", "Y16 1.273 -2.186 1.441 +2.21 +0.39", "Y17 3.970 0.091 1.497 +2.21 +0.43"]}, "references": {"Al_Y(0)": "One Al lies on a 6-fold site of Y, with 4 O at 1.85 to 1.89 Å. The site of Y that holds Al is of kind 2 of 2, which has 6 O at 2.25 to 2.33 Å in the perfect crystal.", "Hf_Y(+1)": "One Hf lies on a 6-fold site of Y, with 6 O at 2.09 to 2.19 Å. The site of Y that holds Hf is of kind 2 of 2, which has 6 O at 2.25 to 2.33 Å in the perfect crystal."}, "primitive_cell_Å": ["5.3045 5.3045 5.3045", "5.3045 -5.3045 -5.3045", "-5.3045 5.3045 -5.3045"], "supercell_matrix": [[-1, 1, 0], [0, -1, 1], [1, 2, 1]], "nearest_image_Å": 15}, "run_times": ["r²SCAN relaxation in VASP, with core levels and a triplet's single point, 3 runs (160 atoms): 1,082 to 2,427 s each on 16 vCPUs (AMD EPYC, Intel Xeon).", "r²SCAN relaxation of the perfect cell in VASP, with core levels and Bader charges (160 atoms): 566 s on 16 vCPUs (AMD EPYC).", "r²SCAN single point in VASP, and its Bader charges in critic2, 4 runs (160 atoms): 401 to 779 s each on 16 vCPUs (AMD EPYC, Intel Xeon).", "r²SCAN single points without a core hole and with each, in VASP, from a semilocal warm-up, 4 runs (160 atoms): 532 to 2,640 s each on 16 vCPUs (AMD EPYC, Intel Xeon).", "HSE06 single point without a core hole, in VASP, from a semilocal warm-up, 4 runs (160 atoms): 3,757 to 4,765 s each on 16 vCPUs (AMD EPYC, Intel Xeon).", "HSE06 single point with a core hole, in VASP, from a semilocal warm-up, 6 runs (160 atoms): 2,608 to 4,084 s each on 16 vCPUs (AMD EPYC, Intel Xeon).", "PBEsol single points without a core hole and with each, in VASP, from a semilocal warm-up, 4 runs (160 atoms): 437 to 914 s each on 16 vCPUs (AMD EPYC, Intel Xeon).", "PBEsol single point without a core hole, in VASP, from a semilocal warm-up (160 atoms): 256 s on 16 vCPUs (AMD EPYC)."]}